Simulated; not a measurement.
{"formula": "Ba3PbO", "space_group": "Pm-3m", "property": "surface energy and work function", "of": {"face": "(1 0 0)", "terminations": ["BaPb, with Ba2O at 2.73 Å beneath it as cut", "Ba2O, with BaPb at 2.73 Å beneath it as cut"]}, "method": {"name": "r²SCAN+rVV10 on a slab", "program": "dft", "known_error": "In our r²SCAN tests, work functions were 0.2 eV too low on average and up to 0.7 (37 faces of 16 crystals), and five elements' mean surface energies within 21% of measurement; compounds' are untested."}, "notes": ["The surface stress is rough: in our test on one face of a metal, it went from 0.8 to 1.9 N/m with the mesh and the thickness.", "The cut breaks 13.5 Ba–Pb (3.86 Å) and 3.4 Ba–O (2.73 Å) bonds per nm², for the two new faces together.", "The slab's two sides differ, so its energy and stress are their means, and any pair of numbers is in the order of the terminations.", "The slab is bare and stoichiometric. A learned potential (PET-OMat) chose its cut and starting positions, from which r²SCAN+rVV10 relaxed it, with its middle held. A reconstruction may have been missed, and no other thickness was tried.", "The values leave out spin–orbit coupling."], "caution": "Some of these results are doubtful; see the notes after them.", "values": {"mean_surface_energy_J_per_m2": 0.75, "work_function_eV": [2.96, 2.62], "mean_tensile_surface_stress_averaged_over_directions_N_per_m": 0.8, "outer_atoms_move_out_from_slab_middle_A": [{"Ba": 0.12, "Pb": -0.36}, {"Ba": 0.09, "O": -0.15}]}, "structure": {"cell": {"a": 5.453}, "sites": [["Ba", "3c", 0, 0.5, 0.5], ["Pb", "1a", 0, 0, 0], ["O", "1b", 0.5, 0.5, 0.5]], "relaxed_in": "r²SCAN+rVV10", "starting_structure": "a measured one from the Crystallography Open Database", "slab": {"atoms": 15, "thickness_A": 16.4, "surface_cell": {"a": 5.45, "b": 5.45, "gamma": 90.0}}}, "ground_state": {"method": "r²SCAN+rVV10", "program": "dft", "energy_above_hull_meV_per_atom": 0, "magnetic_order": "none"}, "notes_on_the_results": {"notes": ["Those differ slightly, which adds to the error of any difference between the runs, and can by itself fail a check.", "Another cut of this face gives 0.7 J/m².", "The remaining notes are on the crystal's structure and ground state.", "The ground state's bands, in r²SCAN+rVV10, touch or overlap only slightly, and that functional can close a real gap."]}, "run_times": {"this_property": ["The learned potential PET-OMat, first guess at the structure, which DFT may not use (5 atoms): 8 s on 4 vCPUs (Intel Xeon).", "The learned potential PET-OMat, screening and relaxations of candidate slabs, 3 runs (at most 112 atoms): from 38 s (1 face) to 3.7 min (7 faces) on 16 vCPUs, summing to 5.1 min.", "r²SCAN+rVV10 relaxation in a fixed cell, 4 runs (cell with vacuum): from 12 s (15 atoms, 49 k-points, 4 steps) to 2.2 min (50 atoms, 15 k-points, 5 steps) on 16 vCPUs, summing to 4.9 min.", "r²SCAN+rVV10 relaxation in a fixed cell (20 atoms, 35 k-points, cell with vacuum, 5 steps): 64 s on 4 vCPUs (Intel Xeon 6975P-C).", "r²SCAN+rVV10 single point, 4 runs: from 15 s (5 atoms, 1,200 k-points) to 56 s (5 atoms, 1,344 k-points) on 4 vCPUs (Intel Xeon), summing to 2.6 min.", "r²SCAN+rVV10 single point, 5 runs: from 38 s (10 atoms, 600 k-points) to 1.9 min (50 atoms, 40 k-points, cell with vacuum) on 16 vCPUs (Intel Xeon), summing to 5.6 min.", "r²SCAN+rVV10 single point (30 atoms, 50 k-points, cell with vacuum): 4.0 min on 16 vCPUs (Intel Xeon).", "Together these used 5.5 vCPU-hours.", "These runs were for 5 cuts of its faces together."]}}